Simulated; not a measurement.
{"formula": "MgSiO3", "space_group": "Pbca", "property": "point defect", "of": {"defect": "F on O's site", "site": ["O", "8c", 0.1882, 0.5674, 0.9827]}, "method": {"name": "HSE06 supercell at one k-point, with the atoms held where r²SCAN left them after a search in PBEsol, and corrected for its size", "program": "VASP 6.6.1, with our DFT code for the band gap and the permittivities, and pydefect 0.10.1 for the correction", "known_error": "Twenty donors' levels were 0.13 eV from measured ones on average, but the eight deeper than 0.1 eV were 0.3 off and the worst 1.2."}, "notes": ["Charges from +1 to −1 were calculated, in a supercell of 160 atoms whose images lie 10.2 Å apart. There, at one mean-value k-point, away from Γ, VASP relaxed ten defect structures with PBEsol, and then, with r²SCAN, the best at each charge that the defect held. A relaxation stops, often at its first step in the second functional, once it is predicted to gain under 4 meV more in the first or 8 meV in the second, and that gain is counted. One that runs out of steps may have up to 50 meV left. The size correction (after Kumagai and Oba) uses a static permittivity of 6.5 to 7.3 by axis. Of three sites it is on the one that is lowest at a charge of +1, by 0.12 and 0.94 eV in PBEsol. Its other charges were started only there, and on another site its levels may differ. Of the six sites that O has, only three were calculated.", "Only the nearest neighbours are listed, so longer bonds may be left out.", "The remaining notes are on the crystal's structure and ground state.", "The gap in r²SCAN is typically 20 to 30% too narrow, by our tests."], "caution": "Some of these results are doubtful; see the notes after them.", "values": {"host_band_gap_eV": 6.76, "stable_charges": [1, -1], "transition_levels": [{"charges": "+1/-1", "above_valence_band_eV": 5.6, "below_conduction_band_eV": 1.17}]}, "structure": {"cell": {"a": 5.174, "b": 18.238, "c": 8.811}, "sites": [["Mg", "8c", 0.1359, 0.1241, 0.1543], ["Mg", "8c", 0.143, 0.1232, 0.5128], ["Si", "8c", 0.0497, 0.7284, 0.6582], ["Si", "8c", 0.2004, 0.0265, 0.8373], ["O", "8c", 0.0327, 0.6833, 0.1596], ["O", "8c", 0.0412, 0.6889, 0.4973], ["O", "8c", 0.1062, 0.5525, 0.6939], ["O", "8c", 0.1674, 0.1969, 0.7213], ["O", "8c", 0.1882, 0.5674, 0.9827], ["O", "8c", 0.1987, 0.5623, 0.3402]], "relaxed_in": "r²SCAN", "starting_structure": "a measured one from the Crystallography Open Database"}, "ground_state": {"method": "r²SCAN", "program": "our DFT code", "energy_above_hull_meV_per_atom": 0, "magnetic_order": "none"}, "notes_on_the_results": {"notes": ["VASP then ran HSE06 on three of the defect's structures and on the perfect cell, with the atoms held. Those are the states that were stable in r²SCAN or might become so, and the hybrid hasn't tested any other charge. The valence-band top is the perfect cell's highest level, moved by r²SCAN's step from its k-point to the true top, and the gap of 6.8 eV is HSE06's by our DFT code.", "As the Fermi level rises through the gap, the defect's charge goes from +1 to −1. (+1/−1) lies 5.60 eV above the valence-band top and 1.17 eV below the conduction-band bottom. It takes more than one electron at once (negative U), and there the charge 0 lies 0.22 eV higher.", "Counting from the valence-band top, the study from r²SCAN's energies, in the same gap, has (+1/−1) at 5.62 eV.", "At a charge of +1, it has 1 Si at 1.67 Å and 2 Mg at 2.18 to 2.28 Å, where O had 1 Si at 1.59 Å and 2 Mg at 1.99 to 2.05 Å. At a charge of −1, it has 1 Si at 1.95 Å, 2 Mg at 2.00 to 2.22 Å and 1 O at 2.26 Å, where O had 1 Si at 1.59 Å and 2 Mg at 1.99 to 2.05 Å, and lies 0.4 Å off the site, and one O atom has moved 0.9 Å towards the defect's site.", "HSE06 often makes so wide a gap too narrow, by a few tenths of an eV or, in the widest, by over 2 eV, so levels may lie further from one edge or both than is given, and one just inside the true gap may be missed.", "Another form of this crystal is 1 meV per atom lower, so this one may be unstable to a distortion that this supercell can't hold."]}, "run_times": {"this_property": ["Our DFT code, r²SCAN single point (80 atoms, 12 k-points): 13 s on 16 vCPUs (AMD EPYC).", "Our DFT code, HSE06 single point (80 atoms, 8 k-points): 2.8 min on 32 vCPUs (AMD EPYC).", "Our DFT code, r²SCAN single point with band energies (80 atoms, 24 k-points, bands at 4 k-points): 19 s on 16 vCPUs (AMD EPYC).", "Our DFT code, r²SCAN DFPT Γ-point phonons, permittivity and Born charges with their ground state (80 atoms, 12 k-points, further k-points of its own for the field's response): 6.1 min on 16 vCPUs (AMD EPYC).", "pydefect, finite-size charge corrections, 11 runs: 2 to 3 s each on 4 vCPUs, summing to 23 s.", "Its runs, timed or not, include those on the perfect crystal, and the semilocal search for the defect's structures."]}}